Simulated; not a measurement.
{"material": "amorphous SiO₂/largely crystalline HfO₂ with an oxide layer of 75% Ga and 25% Te", "family": "dipole layers between amorphous silica and largely crystalline hafnia", "design": {"dopant": "Te", "codopant": "Ga", "share": 75}, "added_cations_1e14_per_cm2": {"Ga": 5.44, "Te": 1.81}, "method": "Learned potentials made this structure. NEP89 quenched the two films, and PET-MAD relaxed them, and then, with every mass set to 25 u, melted the middle of the stack at 5000 K, held it at 3200 K for 4.5 ps, cooled it to 1400 K in 9 ps and then to 100 K, and relaxed it. r²SCAN at 500 eV (PAW, Γ point, dipole correction) then relaxed it for up to 12 steps, towards 0.12 eV/Å. Atoms tagged 0 stayed where the potentials put them, and those tagged 2 moved as one body. The undoped stacks' and crystalline oxides' values were calculated beforehand in the DFT code, with the same PAW files. A threshold shift is the vacuum step of a blank, which is the same stack with a layer of HfO₂, less this stack's.", "check_against_measurements": "This method missed its check: for six elements, differences between mean shifts were 0.32 V off, where 0.25 was allowed and predicting no change gives 0.44. That supports a large change's direction, and not its size. The other quantities are unchecked. No measured shift was compared for Ga. No measured shift was compared for Te.", "limits": "There is no silicon channel, gate metal or fixed charge, and the layer was put at the interface by hand. The potentials have no explicit long-range electrostatics. PET-MAD's energies favour large dipoles more than r²SCAN's do, so it probably exaggerates differences between layers. The slab's free faces can set its gap. The melt's height is fixed by an assumed volume for each oxide, which the added thickness mostly repeats.", "note": "This is one small glass. Its step scatters from glass to glass by 0.6 to 1.2 V, depending on the layer, so only the mean of many is a prediction. A state's shares are as the DFT code divides it among the atoms, and another division would give other shares.", "zero_of_the_shifts": "The blank only adds HfO₂ to HfO₂, which should shift nothing, yet its vacuum step lies 0.26 ± 0.05 V from that of the stack with no layer, for an unknown cause. So the zero of these shifts is unsure by about that much, and those from the blank were mostly more negative than the measured ones. This layer's mean shift is negative from the blank and positive from the stack with no layer, so the calculation doesn't show which way it moves a threshold.", "threshold_shift_of_all_cells_V": {"mean": -0.071, "standard_error": 0.067, "cells": 128, "mean_from_the_stack_with_no_layer": 0.193}, "r2SCAN": {"vacuum_step_hafnia_less_silica_eV": -1.336, "slab_gap_eV": 4.205, "highest_filled_state_shares": {"O": 0.93, "Si": 0.0, "Hf": 0.03, "Ga": 0.02, "Te": 0.01}, "lowest_empty_state_shares": {"O": 0.49, "Si": 0.02, "Hf": 0.02, "Ga": 0.12, "Te": 0.35}, "threshold_shift_V": -0.214, "largest_force_left_eV_per_angstrom": 0.294, "dopants": {"Ga": {"effective_coordination_number": 3.84, "oxygen_bond_angstrom": 1.853, "share_of_its_oxygens_on_Si": 0.53, "share_of_its_oxygens_on_Hf": 0.37}, "Te": {"effective_coordination_number": 3.42, "oxygen_bond_angstrom": 1.925, "share_of_its_oxygens_on_Si": 0.43, "share_of_its_oxygens_on_Hf": 0.14}}, "Si_O_Si_bridges": 41, "oxygens_on_one_Si": 14, "O_O_bonds": 0}, "structure_from_the_learned_potentials": {"cell_angstrom": [10.5, 10.5, 29.0], "elements": "O O Si O O O O O O O Si O O O Si Si O O Si Si O O Si Si O O Si O Si Si O Si Si Si Si Si O Si Si O Si O Si O O O O O Si O O O O O O Si O O O O O O O Si O O Si O O O O O Hf O O Hf O O O O O Hf Hf Hf O Hf O O O O Hf O O O Hf O O Hf Hf O O O O O O O Hf O O O Hf Hf Hf O O O O O O O O Hf O O O Hf Hf Hf O Hf O Hf O O Hf O O O O Hf Hf Hf O O Ga O O O Ga O Ga O O O Ga O O Te O O O Te Ga O Ga", "tags": "010111010010110100001001011111000111000000000101000011110111110111111000211212212211112222212211112211211212211121122121221121121222211211221221111111111111111111111", "positions_angstrom": [[8.918, 8.432, 8.415], [3.92, 0.617, 12.379], [9.775, 1.052, 7.181], [8.204, 9.995, 10.221], [10.404, 8.266, 10.663], [5.915, 0.194, 10.969], [4.837, 8.443, 8.013], [2.472, 7.282, 11.194], [6.283, 1.078, 8.629], [0.777, 1.049, 6.594], [7.382, 5.147, 14.94], [5.702, 6.305, 5.584], [0.509, 0.63, 11.23], [4.791, 6.771, 10.03], [7.134, 6.383, 6.457], [1.191, 4.283, 10.888], [3.78, 4.45, 5.33], [2.109, 9.531, 5.469], [1.842, 8.138, 6.31], [5.511, 2.351, 7.983], [0.421, 5.701, 10.958], [2.535, 3.349, 7.283], [4.111, 5.93, 5.98], [7.962, 3.706, 10.435], [6.579, 3.515, 7.76], [0.696, 7.357, 13.077], [0.47, 1.57, 9.946], [4.63, 6.237, 12.646], [0.87, 7.183, 11.449], [8.855, 8.476, 10.042], [4.159, 5.885, 7.604], [8.142, 3.76, 7.482], [2.794, 3.078, 8.852], [1.979, 1.155, 14.885], [2.683, 3.743, 13.696], [4.503, 1.4, 13.681], [8.94, 2.442, 6.882], [2.239, 0.499, 6.167], [9.228, 8.556, 6.824], [8.087, 7.658, 6.055], [5.133, 6.892, 8.447], [8.111, 5.044, 6.457], [3.501, 2.99, 6.019], [4.367, 2.756, 9.052], [4.866, 2.257, 6.509], [0.15, 3.088, 10.496], [2.849, 6.98, 5.661], [6.674, 4.673, 10.65], [3.508, 9.333, 8.342], [3.264, 0.193, 7.448], [6.653, 6.576, 7.999], [2.259, 8.384, 7.879], [7.966, 7.404, 10.86], [2.957, 5.061, 14.54], [1.91, 3.96, 12.29], [4.458, 10.102, 11.242], [0.204, 7.961, 6.367], [2.328, 4.343, 9.735], [7.745, 2.092, 10.537], [7.91, 3.57, 14.682], [4.595, 8.649, 11.91], [3.577, 0.876, 14.958], [8.663, 4.085, 8.993], [7.092, 0.688, 10.023], [3.58, 9.865, 9.88], [8.745, 4.224, 11.818], [4.09, 7.181, 11.452], [1.94, 1.771, 9.298], [8.454, 1.22, 16.355], [9.102, 10.183, 6.572], [2.8, 1.732, 5.236], [9.939, 0.973, 8.801], [10.236, 8.045, 23.337], [4.944, 7.975, 19.626], [3.194, 2.332, 18.067], [6.736, 2.797, 23.339], [1.632, 5.188, 19.775], [1.489, 4.09, 23.711], [3.236, 1.322, 21.95], [6.795, 7.691, 17.967], [10.234, 9.297, 21.753], [3.236, 2.796, 23.337], [4.844, 1.05, 18.373], [10.103, 8.964, 19.634], [10.012, 7.633, 17.959], [8.387, 6.404, 18.206], [8.486, 1.652, 23.764], [3.236, 6.573, 21.952], [6.737, 6.572, 21.951], [8.484, 9.34, 23.711], [8.486, 5.46, 22.239], [8.532, 10.454, 20.103], [10.237, 6.574, 21.948], [1.485, 1.65, 23.762], [1.541, 1.209, 18.465], [5.883, 2.317, 16.803], [1.199, 0.832, 16.284], [10.269, 3.784, 19.584], [3.236, 8.046, 23.339], [4.986, 1.65, 23.763], [1.416, 10.423, 20.052], [3.033, 7.438, 18.112], [10.236, 1.323, 21.951], [10.277, 2.252, 18.25], [4.95, 10.469, 20.112], [4.987, 6.9, 23.763], [4.923, 6.755, 17.84], [6.735, 9.296, 21.755], [10.235, 4.047, 21.757], [3.222, 10.294, 18.158], [6.687, 9.024, 19.605], [8.498, 1.142, 18.448], [6.737, 8.045, 23.338], [1.296, 7.878, 19.774], [5.17, 2.663, 19.559], [4.982, 4.091, 23.712], [8.483, 4.092, 23.713], [4.106, 2.963, 13.458], [6.736, 1.323, 21.952], [1.558, 2.696, 19.912], [8.488, 6.9, 23.764], [4.986, 0.21, 22.238], [8.404, 7.895, 19.862], [8.22, 2.758, 19.552], [3.236, 4.046, 21.754], [3.291, 3.863, 19.554], [6.64, 4.05, 19.742], [1.485, 0.21, 22.236], [4.918, 5.179, 20.158], [4.986, 5.46, 22.239], [4.985, 9.34, 23.712], [8.485, 0.211, 22.238], [6.736, 4.045, 21.756], [10.146, 5.09, 18.104], [3.117, 8.91, 19.627], [1.484, 9.341, 23.71], [10.07, 10.26, 17.998], [8.405, 5.25, 20.021], [3.236, 9.295, 21.754], [10.236, 2.796, 23.339], [1.2, 6.527, 18.115], [1.485, 5.46, 22.239], [1.485, 6.9, 23.764], [9.539, 1.693, 13.571], [9.958, 0.102, 16.138], [1.14, 6.56, 16.02], [6.692, 0.087, 18.217], [5.779, 4.82, 15.219], [7.096, 1.951, 15.342], [1.378, 0.194, 13.711], [5.263, 4.026, 16.83], [6.508, 5.045, 17.97], [1.742, 2.715, 14.558], [7.506, 6.012, 13.583], [7.424, 5.918, 11.756], [8.211, 5.858, 16.129], [10.398, 4.819, 14.166], [10.307, 6.64, 14.696], [3.89, 4.853, 17.726], [4.756, 7.12, 15.936], [6.062, 1.226, 14.056], [10.142, 10.487, 12.933], [4.422, 6.113, 14.472], [9.684, 9.592, 14.727], [9.352, 3.508, 13.402]]}, "structure_after_r2SCAN": {"cell_angstrom": [10.5, 10.5, 29.0], "elements": "O O Si O O O O O O O Si O O O Si Si O O Si Si O O Si Si O O Si O Si Si O Si Si Si Si Si O Si Si O Si O Si O O O O O Si O O O O O O Si O O O O O O O Si O O Si O O O O O Hf O O Hf O O O O O Hf Hf Hf O Hf O O O O Hf O O O Hf O O Hf Hf O O O O O O O Hf O O O Hf Hf Hf O O O O O O O O Hf O O O Hf Hf Hf O Hf O Hf O O Hf O O O O Hf Hf Hf O O Ga O O O Ga O Ga O O O Ga O O Te O O O Te Ga O Ga", "tags": "010111010010110100001001011111000111000000000101000011110111110111111000211212212211112222212211112211211212211121122121221121121222211211221221111111111111111111111", "positions_angstrom": [[8.918, 8.432, 8.415], [3.512, 0.41, 12.325], [9.775, 1.052, 7.181], [8.01, 10.013, 10.171], [10.188, 8.427, 10.722], [5.748, 0.349, 11.054], [4.837, 8.443, 8.013], [2.275, 7.57, 10.951], [6.283, 1.078, 8.629], [0.777, 1.049, 6.594], [6.775, 5.397, 14.635], [5.702, 6.305, 5.584], [0.331, 0.821, 11.278], [4.708, 6.755, 10.014], [7.134, 6.383, 6.457], [1.069, 4.457, 10.732], [3.78, 4.45, 5.33], [2.109, 9.531, 5.469], [1.842, 8.138, 6.31], [5.511, 2.351, 7.983], [0.312, 5.882, 10.58], [2.535, 3.349, 7.283], [4.111, 5.93, 5.98], [7.868, 3.716, 10.378], [6.579, 3.515, 7.76], [0.592, 7.212, 12.93], [0.42, 1.657, 9.935], [3.935, 6.2, 12.503], [0.714, 7.289, 11.293], [8.701, 8.531, 9.998], [4.159, 5.885, 7.604], [8.142, 3.76, 7.482], [2.794, 3.078, 8.852], [1.346, 1.194, 14.671], [2.269, 3.747, 13.548], [3.937, 1.353, 13.565], [8.94, 2.442, 6.882], [2.239, 0.499, 6.167], [9.228, 8.556, 6.824], [8.087, 7.658, 6.055], [5.133, 6.892, 8.447], [8.111, 5.044, 6.457], [3.501, 2.99, 6.019], [4.367, 2.756, 9.052], [4.866, 2.257, 6.509], [0.103, 3.204, 10.385], [2.849, 6.98, 5.661], [6.524, 4.621, 10.465], [3.508, 9.333, 8.342], [3.264, 0.193, 7.448], [6.653, 6.576, 7.999], [2.259, 8.384, 7.879], [7.773, 7.433, 10.689], [2.72, 4.784, 14.718], [1.602, 4.424, 12.257], [4.356, 10.074, 11.248], [0.204, 7.961, 6.367], [2.341, 4.362, 9.727], [7.684, 2.105, 10.566], [7.295, 3.801, 14.432], [4.583, 8.592, 11.839], [2.953, 0.968, 14.853], [8.663, 4.085, 8.993], [6.955, 0.733, 10.071], [3.556, 9.861, 9.855], [8.601, 4.324, 11.733], [3.836, 7.25, 11.31], [1.923, 1.792, 9.333], [7.617, 1.482, 16.008], [9.102, 10.183, 6.572], [2.8, 1.732, 5.236], [9.939, 0.973, 8.801], [9.264, 8.439, 22.926], [4.04, 8.363, 19.333], [2.241, 2.689, 17.659], [5.764, 3.191, 22.928], [0.689, 5.564, 19.471], [0.517, 4.485, 23.3], [2.264, 1.716, 21.539], [5.866, 8.033, 17.63], [9.262, 9.691, 21.342], [2.264, 3.19, 22.926], [3.902, 1.436, 17.95], [9.189, 9.325, 19.252], [9.139, 7.984, 17.593], [7.492, 6.781, 17.828], [7.514, 2.046, 23.352], [2.264, 6.967, 21.54], [5.765, 6.966, 21.54], [7.512, 9.734, 23.3], [7.514, 5.854, 21.828], [7.583, 10.823, 19.708], [9.265, 6.969, 21.536], [0.513, 2.044, 23.35], [0.598, 1.567, 18.089], [4.931, 2.739, 16.41], [0.374, 1.105, 15.972], [9.306, 4.135, 19.193], [2.264, 8.44, 22.927], [4.013, 2.044, 23.352], [0.465, 10.8, 19.67], [2.149, 7.804, 17.819], [9.263, 1.717, 21.54], [9.34, 2.617, 17.853], [3.985, 10.86, 19.701], [4.014, 7.294, 23.352], [4.03, 7.018, 17.681], [5.763, 9.69, 21.344], [9.263, 4.441, 21.346], [2.292, 10.663, 17.767], [5.768, 9.412, 19.205], [7.584, 1.491, 18.065], [5.765, 8.439, 22.927], [0.383, 8.259, 19.448], [4.195, 3.036, 19.188], [4.01, 4.485, 23.301], [7.51, 4.486, 23.302], [3.582, 2.882, 13.14], [5.764, 1.717, 21.54], [0.6, 3.069, 19.517], [7.516, 7.294, 23.352], [4.014, 0.604, 21.827], [7.484, 8.278, 19.482], [7.264, 3.133, 19.119], [2.264, 4.44, 21.342], [2.342, 4.196, 19.168], [5.68, 4.414, 19.302], [0.513, 0.604, 21.825], [3.979, 5.615, 19.721], [4.014, 5.854, 21.828], [4.013, 9.734, 23.3], [7.512, 0.605, 21.827], [5.764, 4.439, 21.344], [9.265, 5.455, 17.759], [2.211, 9.306, 19.247], [0.512, 9.735, 23.298], [9.167, 10.613, 17.634], [7.434, 5.623, 19.612], [2.264, 9.689, 21.343], [9.264, 3.19, 22.928], [0.33, 6.885, 17.848], [0.513, 5.855, 21.828], [0.513, 7.294, 23.352], [9.112, 1.79, 13.519], [9.111, 0.397, 15.761], [0.501, 6.855, 15.755], [5.754, 0.481, 17.817], [5.19, 5.121, 14.846], [6.277, 2.325, 15.113], [0.832, 0.066, 13.628], [4.107, 4.4, 16.243], [5.533, 5.384, 17.544], [1.166, 2.708, 14.126], [7.03, 6.201, 13.262], [7.192, 5.95, 11.495], [7.52, 6.186, 15.811], [9.911, 4.927, 14.181], [9.798, 6.8, 14.358], [2.898, 5.189, 17.423], [3.883, 7.308, 15.729], [5.482, 1.24, 13.941], [9.642, 10.618, 12.731], [3.768, 6.325, 14.274], [8.984, 9.732, 14.431], [8.926, 3.606, 13.399]]}, "run_times": ["melt and quench of 2 cells with the learned potential PET-MAD, 64 runs (165 atoms): 2,039 to 6,008 s each on 4 vCPUs (AMD EPYC, Intel Xeon).", "r²SCAN relaxation, 128 runs (165 atoms): 120 to 684 s each on 16 vCPUs (AMD EPYC, Intel Xeon).", "HSE06 single point, 4 runs (165 atoms): 611 to 783 s each on 16 vCPUs (AMD EPYC)."]}